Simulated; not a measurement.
{"formula": "GaAl2(PO4)3", "space_group": "C2", "property": "spontaneous polarisation and its reversal", "method": {"name": "r²SCAN, by the Berry phase along a path from a relaxed non-polar structure, at 0 K", "program": "The DFT code, with our own scripts for that structure, the path, the branch and the barrier", "known_error": "In our tests on 22 ferroelectric phases, the polarisation at 0 K was typically 28% from the one measured at finite temperature and usually too high, by half or more in all five with barriers under 5 meV per atom. At worst it was 6.6 times the measured one in SrBi₂Ta₂O₉ and 3.5 times in Sn₂P₂S₆, or 1.9 and 2.3 times other published values, which we took up only after seeing those misses. No measurement tests the barrier or the field."}, "notes": ["The polarisation is the change from the reference, a non-polar structure halfway to the reversed crystal, on the one branch that the Berry phase follows over 7 points of a path from there to the crystal, which are interpolated and not relaxed. It is the charge that this route carries, and one that moves other atoms, or turns whole molecules, can give another size or the opposite sign.", "The reference was relaxed with its symmetry held, and is given with its own axes, origin and order of sites.", "The reference is the top of the path. Another route could be easier.", "The search went on to far references, which take a large shear, or a shift of over 1.2 Å for some atom or 0.56 Å as a root mean square.", "Of six far references that were found, DFT was given only the one that a learned potential, PET-OMat, chose after relaxing each itself. No value here is the potential's.", "References were sought only in the crystal's primitive cell. An antipolar order that needs a larger cell wasn't tried, and could lie far lower, even below the crystal.", "The remaining notes are on the crystal's structure and ground state.", "The gap in r²SCAN is typically 20 to 30% too narrow, by our tests."], "values": {"spontaneous_polarisation_μC_per_cm2": 0.4, "switching_barrier_upper_bound_meV_per_atom": 24.1, "polar_well_depth_upper_bound_meV_per_atom": 24.1, "ideal_switching_field_upper_bound_MV_per_cm": null, "its_components_along_the_axes_μC_per_cm2": {"b": -0.4}, "quanta_between_branches_μC_per_cm2": {"b": 34.1}, "shifts_along_the_polarisation_Å": {"Ga": -0.17, "Al": 0.1, "P1": -0.17, "P2": 0.09, "O1": -0.15, "O2": -0.21, "O3": -0.19, "O4": -0.18, "O5": 0.37, "O6": 0.35}, "reference_band_gap_eV": 5.77, "reference_energy_above_the_crystal_meV_per_atom": 24.1, "reference_structure": {"space_group": "C222", "cell": {"a": 5.155, "b": 8.896, "c": 11.362}, "sites": [["Ga", "2a", 0, 0, 0], ["Al", "4k", 0.25, 0.25, 0.3354], ["P", "2d", 0, 0, 0.5], ["P", "4k", 0.25, 0.25, 0.8306], ["O", "8l", 0.0151, 0.2837, 0.7539], ["O", "8l", 0.1765, 0.0969, 0.4236], ["O", "8l", 0.2094, 0.1111, 0.9073]]}}, "structure": {"cell": {"a": 8.539, "b": 4.942, "c": 10.993, "beta": 90.58}, "sites": [["Ga", "2a", 0, 0.0021, 0], ["Al", "4c", 0.2304, 0.6976, 0.3329], ["P", "2b", 0, 0.0005, 0.5], ["P", "4c", 0.2292, 0.6994, 0.8322], ["O", "4c", 0.06, 0.8204, 0.3974], ["O", "4c", 0.0674, 0.7994, 0.8721], ["O", "4c", 0.1304, 0.1819, 0.55], ["O", "4c", 0.1589, 0.212, 0.0578], ["O", "4c", 0.2068, 0.3771, 0.2699], ["O", "4c", 0.2108, 0.4106, 0.7849]], "relaxed_in": "r²SCAN", "starting_structure": "a calculated one from the Materials Project"}, "ground_state": {"method": "r²SCAN", "program": "dft", "energy_above_hull_meV_per_atom": 0, "magnetic_order": "none"}, "notes_on_the_results": {"notes": ["The shifts of the crystal's sites run from the reference to the crystal, and are measured from the mean of the O atoms. The largest shift in any direction is 0.59 Å, of O.", "No switching field is given, since the polarisation is under 1 μC/cm².", "The path has a gap at every point that was calculated.", "Another reference, in space group C2/m, lies 784 meV per atom above the crystal. Its unrelaxed path's barrier is 784 meV per atom. By that route the polarisation would be 68.7 μC/cm² along −b, since other atoms end in other places, and so more or less charge is carried across the crystal.", "A far one, in space group F222, lies 674 meV per atom above the crystal. It gives no polarisation, since it has no gap, or one under 0.15 eV, in r²SCAN (whose gaps are usually too narrow)."]}, "run_times": {"this_property": ["r²SCAN relaxation, 2 runs (18 atoms): 28 s (48 k-points, 7 steps) and 41 s (36 k-points, 14 steps) on 4 vCPUs.", "r²SCAN relaxation, 7 runs (18 atoms): from 8 s (72 k-points, 2 steps) to 19 s (540 k-points, 2 steps) on 16 vCPUs (AMD EPYC), summing to 97 s.", "r²SCAN single point (18 atoms, 180 k-points): 31 s on 4 vCPUs (AMD EPYC).", "r²SCAN single point (18 atoms, 225 k-points): 6 s on 16 vCPUs (AMD EPYC).", "r²SCAN single point with band energies, 3 runs (18 atoms): from 11 s (98 k-points, bands at 35 k-points) to 14 s (48 k-points, bands at 69 k-points) on 16 vCPUs (AMD EPYC), summing to 37 s.", "r²SCAN single point with band energies (18 atoms, 48 k-points, bands at 15 k-points): 19 s on 4 vCPUs (AMD EPYC).", "r²SCAN single point with Berry-phase polarisation, 7 runs (18 atoms, 75 k-points): 14 to 21 s each on 4 vCPUs (AMD EPYC), summing to 2.1 min.", "r²SCAN single point with Berry-phase polarisation, 13 runs (18 atoms, 324 k-points): 13 to 21 s each on 16 vCPUs (AMD EPYC), summing to 3.8 min.", "The learned potential PET-OMat, screening of polarisation-switching paths (18 atoms, 6 paths): 66 s on 4 vCPUs (AMD EPYC).", "Together these used 2.0 vCPU-hours."]}}